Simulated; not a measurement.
{"formula": "MgP4", "space_group": "P2_1/c", "property": "effective masses", "method": {"name": "r²SCAN without spin–orbit coupling or phonons, as the bare bands' conductivity masses, averaged over each edge's carriers at 300 K", "program": "The DFT code and BoltzTraP2 26.3.1", "known_error": "In our tests against HSE06 with spin–orbit coupling, r²SCAN's mean masses were 8% off for the electrons of 12 semiconductors and 13% off for the holes of nine, which were mostly too light."}, "notes": ["A carrier's mass is the harmonic mean over directions.", "The distance to the next band is the least at one k-point, among the states within 0.1 eV of the edge.", "Coordinates of k are in the reciprocal axes of the conventional cell."], "values": {"electron_mass_mₑ": 0.5, "electron_masses_by_direction_mₑ": {"at 27° from the normal to the bc plane": 0.28, "at 27° from c": 0.7, "along b": 0.92}, "electron_density_of_states_mass_mₑ": 0.84, "effective_density_of_conduction_states_at_300_K_per_cm3": 1.9e+19, "conduction_bottom_at": "near k = (0.12, 0, −0.21)", "distance_to_the_next_conduction_band_eV": 0.69, "hole_mass_mₑ": 0.5, "hole_masses_by_direction_mₑ": {"at 29° from c": 0.29, "along b": 0.62, "at 29° from the normal to the bc plane": 1.1}, "hole_density_of_states_mass_mₑ": 0.54, "effective_density_of_valence_states_at_300_K_per_cm3": 1e+19, "valence_top_at": "Γ", "distance_to_the_next_valence_band_eV": 0.5}, "structure": {"cell": {"a": 5.175, "b": 5.104, "c": 7.56, "beta": 98.77}, "sites": [["Mg", "2a", 0, 0, 0], ["P", "4e", 0.2535, 0.2061, 0.7536], ["P", "4e", 0.3975, 0.6086, 0.0994]], "relaxed_in": "r²SCAN", "starting_structure": "a measured one from the Crystallography Open Database"}, "ground_state": {"method": "r²SCAN", "program": "dft", "energy_above_hull_meV_per_atom": 0, "magnetic_order": "none"}, "notes_on_the_results": {"notes": ["The remaining notes are on the crystal's structure and ground state.", "At its size, the gap in r²SCAN is typically 20 to 40% too narrow, by our tests, and can be under half the real one."]}, "run_times": {"this_property": ["r²SCAN single point with band energies, 5 runs (10 atoms, 120 k-points): from 4 s (bands at 84 k-points) to 9 s (bands at 280 k-points) on 16 vCPUs, summing to 33 s.", "r²SCAN single point with band energies (10 atoms, 120 k-points, bands at 1 k-point): 4 s on 4 vCPUs (AMD EPYC).", "BoltzTraP2, band interpolation and Boltzmann transport (10 atoms, 3 bands, 593 irreducible k-points): 5 s on 4 vCPUs (Intel Xeon).", "Together these used 9.4 vCPU-minutes."]}}